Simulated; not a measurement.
{"capacitor": "A film of polar (Pca2₁) Hf₀.₅Zr₀.₅O₂ (111), 6 cation planes thick, at the polar bulk's lattice, between Rh(111) electrodes, with 1/2 O added and 1/2 H added for each outermost cation at the top face", "model": "It's a periodic stack at 0 K, which starts as one domain with abrupt, coherent interfaces, though the search may move their outermost anions. One slab of the electrode joins the film's top to the next image's bottom, which shorts the capacitor. The cell's area is 45.3 Å², each plane has 4 of the film's cations, and the electrodes are strained onto it. The alloy is one ordered arrangement, with the same composition in every layer, so its gap can differ from a random alloy's. Unless a change is named, the film starts stoichiometric, with each face ending in a whole plane of O, one for each outermost cation. Its polar axis is at about 55° to its normal. Polarisation is counted from the cubic fluorite's, with every O kept between its two planes of cations.", "method": "Plane-wave PAW DFT in VASP 6.6.1 at 520 eV, with 4 irreducible k-points, Gaussian smearing of 0.15 eV and no spin. For each face the learned potential PET-MAD proposed structures, from a basin-hopping search of the registry and the outermost atoms' places, at one orientation of the electrode. Where it found several low ones, they were ranked by three DFT steps each, in a film of 4 cation planes whose middle was held as in the bulk. The whole stack's atoms and its third cell vector were then relaxed in r²SCAN+rVV10, with PET-MAD proposing the steps. Every other method is a single point on that structure. A barrier is the distance from the Fermi level to the film's band edge, extrapolated to its outermost cations along the straight line of the electrostatic potential at its middle's atoms, whose slope is the field. In a polar (001) fluorite that line is fitted with a tail from each face, which falls to 31% a plane, so its field is the one that the middle would have without the faces' distortions. r²SCAN+rVV10's edges are those of a crystal that repeats the film's middle, on a Γ-centred mesh and without spin–orbit coupling. Each other method's edges are those, moved by its difference from r²SCAN+rVV10 in the bulk. r²SCAN+rVV10, PBEsol, LDA and RPBE, whose gaps are too small, are each self-consistent in the whole stack, as is TASK, whose gap is wider. The values with HSE06's edges keep r²SCAN+rVV10's potential and Fermi level in the stack. The polarisation is the Berry phase of the crystal that repeats the middle, and the displacement field adds the electrons' response to the film's field, by PBEsol's optical permittivity. A layer's offset is null where it lacks a fifth or more of the bulk's anions. A contact is a pair within 1.2 times the sum of its covalent radii, and isn't a bond where anions lie between two metals.", "known_errors": "These ideal interfaces miss our marks against measured ones, which are rough, oxidised and full of defects. Our 52 barriers with HSE06's edges are a mean of 0.6 eV (28%) off, counting three that we couldn't calculate as wholly wrong, and their changes between electrodes 0.47 eV (94%), with 71% of signs right. In GaN the Fermi level always came out too near the valence band, by up to 1.2 eV. In our own tests, HSE06 in the whole stack differed from its edges alone by a mean of 0.15 eV, and by up to 0.7 (25%). An electrode twice as thick moved two stacks' barriers by up to 0.07 eV (3%), and Quantum ESPRESSO matched VASP's PBEsol barriers to a mean of 0.01 eV (under 1%). The barriers' changes on switching also miss our mark. Eight are a mean of 0.7 eV (130%) from measured ones, which is worse than guessing no change. SrRuO₃'s screening length on BaTiO₃ is 2.1 and 3.4 times two measured ones. An electrode twice as thick moved two stacks' changes by 0.05 eV (14 and 10%). The four built-in voltages that we checked against measurements were a mean of 1.3 V (about 190%) off, and two had the wrong sign. These energies have no measured values to be checked against. Faces of nearly the same energy can have very different barriers, and the search can miss a lower one. Between HfO₂, Hf₀.₅Zr₀.₅O₂ and ZrO₂ on one electrode, beyond the usual shift between those films, 30% of the barriers differed by over 0.25 eV (14% of their mean), and the worst by 2.5 eV, which can reverse the change on switching. So such a difference may come from the face that was found, and not from the film or electrode.", "numerical_checks": {"polarised_upwards": "The relaxation took 5 DFT points, and left a largest force of 0.020 eV/Å. A single point with spin ended with no moment over 0.05 µB. A finer k-mesh moves PBEsol's barriers by up to 0.025 eV (0.6% of its gap), and the voltage across the film from 0.374 to 0.364 V (by 3%).", "polarised_downwards": "The relaxation took 5 DFT points, and left a largest force of 0.019 eV/Å. A single point with spin ended with no moment over 0.05 µB. A finer k-mesh moves PBEsol's barriers by up to 0.004 eV (0.1% of its gap), and the voltage across the film from 0.071 to 0.063 V (by 11%)."}, "the_film's_bulk": {"lattice": "stress-free", "atoms_in_its_cell": 12, "that_cell's_r²SCAN+rVV10_edges_A": [5.245, 5.035, 5.057], "angles_deg": [90.0, 90.0, 90.0], "gaps_eV": {"r²SCAN+rVV10": 4.59, "PBEsol": 4.03, "LDA": 3.97, "RPBE": 4.14, "TASK": 5.33, "HSE06": 5.75}, "the_polar_phase's_r²SCAN+rVV10_polarisation_across_the_film_uC_per_cm2": 31.9, "its_PBEsol_optical_permittivity": 5.31}, "the_electrodes": {"crystal": "fcc Rh", "face": "Rh(111)", "r²SCAN+rVV10_bulk_a_b_c_A": [3.795, 3.795, 3.795], "principal_strains_to_fit_the_film_percent": [3.2, 0.5], "atomic_planes": 5, "atoms_in_its_first_plane": {"Rh": 7}}, "on_switching": {"about": "Each polarity has its own lowest interfaces, so these include any change in their bonding or registry, which a real electrode may not follow. The effective screening length is ε₀ times the barrier's change over the displacement field's, and is negative where that bonding outweighs the imperfect screening.", "the_bottom_electrode": {"electron_barrier_with_the_polarisation_pointing_away_less_towards_it_eV": {"r²SCAN+rVV10": -0.07, "PBEsol": -0.07, "LDA": -0.06, "RPBE": -0.06, "TASK": -0.06, "the_methods_agree_in_sign": "yes", "PBEsol_on_a_finer_k-mesh": -0.09}, "r²SCAN+rVV10_effective_screening_length_A": -0.009}, "the_top_electrode": {"electron_barrier_with_the_polarisation_pointing_away_less_towards_it_eV": {"r²SCAN+rVV10": -0.27, "PBEsol": -0.23, "LDA": -0.23, "RPBE": -0.25, "TASK": -0.3, "the_methods_agree_in_sign": "yes", "PBEsol_on_a_finer_k-mesh": -0.21}, "r²SCAN+rVV10_effective_screening_length_A": -0.034}, "built-in_voltage_as_the_top's_electron_barrier_less_the_bottom's_interpolated_to_no_displacement_field_V": {"r²SCAN+rVV10": 0.21, "PBEsol": 0.21, "LDA": 0.21, "RPBE": 0.2, "TASK": 0.23, "the_methods_agree_in_sign": "yes"}, "mean_of_the_two_electron_barriers_upwards_less_downwards_eV": {"r²SCAN+rVV10": 0.1, "PBEsol": 0.08, "LDA": 0.08, "RPBE": 0.09, "TASK": 0.12, "the_methods_agree_in_sign": "yes"}, "energy_polarised_upwards_less_downwards_J_per_m2": {"r²SCAN+rVV10": -0.34, "PBEsol": -0.28, "LDA": -0.34, "RPBE": -0.09, "the_methods_agree_in_sign": "yes", "PBEsol_on_a_finer_k-mesh": -0.26}, "r²SCAN+rVV10_voltage_on_the_top_electrode_that_would_make_both_equally_stable_to_first_order_V": 0.5}, "what_the_change_does": {"about": "These are against the same capacitor with no change. The changed face was searched afresh, so they include any change in its reconstruction or registry, which can outweigh a small change's own effect. The O comes from O₂ and the H comes from H₂ at 0 K, with no zero-point energy or correction of the molecule's binding.", "without_the_change": "It stays polar, with 105% of the bulk's polarisation across its middle.", "polarised_upwards": {"outcome": "It stays polar, with 115% of the bulk's polarisation across its middle.", "shift_of_the_top's_electron_barrier_eV": {"r²SCAN+rVV10": 0.39, "PBEsol": 0.36, "LDA": 0.36, "RPBE": 0.36, "TASK": 0.43, "the_methods_agree_in_sign": "yes"}, "energy_of_the_change_eV_for_each_OH_added": {"r²SCAN+rVV10": -2.94, "PBEsol": -2.77, "LDA": -3.3, "RPBE": -2.08, "the_methods_agree_in_sign": "yes", "PBEsol_on_a_finer_k-mesh": -2.77}}, "polarised_downwards": {"outcome": "It stays polar, with 96% of the bulk's polarisation across its middle.", "shift_of_the_top's_electron_barrier_eV": {"r²SCAN+rVV10": 0.22, "PBEsol": 0.22, "LDA": 0.22, "RPBE": 0.2, "TASK": 0.23, "the_methods_agree_in_sign": "yes"}, "energy_of_the_change_eV_for_each_OH_added": {"r²SCAN+rVV10": -2.46, "PBEsol": -2.37, "LDA": -2.82, "RPBE": -1.95, "the_methods_agree_in_sign": "yes", "PBEsol_on_a_finer_k-mesh": -2.4}}}, "polarised_upwards": {"outcome": "It stays polar, with 115% of the bulk's polarisation across its middle.", "between_the_outermost_cation_planes_A": 14.75, "barriers_at_the_bottom_and_top_eV": {"HSE06's edges on r²SCAN+rVV10's line-up": {"for_electrons": [2.57, 2.97], "for_holes": [3.18, 2.78]}, "r²SCAN+rVV10": {"for_electrons": [2.15, 2.55], "for_holes": [2.44, 2.04]}, "PBEsol": {"for_electrons": [1.86, 2.24], "for_holes": [2.16, 1.78]}, "LDA": {"for_electrons": [1.81, 2.18], "for_holes": [2.16, 1.79]}, "RPBE": {"for_electrons": [1.93, 2.3], "for_holes": [2.21, 1.84]}, "TASK": {"for_electrons": [2.55, 2.99], "for_holes": [2.77, 2.33]}, "PBEsol_on_a_finer_k-mesh": {"for_electrons": [1.85, 2.21], "for_holes": [2.17, 1.81]}}, "upward_field_in_the_film_MV_per_cm": {"r²SCAN+rVV10": 2.7, "PBEsol": 2.5, "LDA": 2.5, "RPBE": 2.5, "TASK": 3.0}, "r²SCAN+rVV10_in_the_middle": {"upward_polarisation_of_its_structure_at_no_field_uC_per_cm2": 36.8, "upward_displacement_field_uC_per_cm2": 38.1, "strain_across_the_film_percent": -0.1}, "r²SCAN+rVV10_cation_planes_from_the_bottom": {"height_A": [0.0, 2.96, 5.91, 8.86, 11.79, 14.75], "cations'_offset_above_their_layer's_anions_A": [0.16, 0.2, 0.19, 0.19, 0.19, 0.24], "that_offset_in_the_bulk_A": [0.17, 0.17, 0.17, 0.17, 0.17, 0.17], "states_at_the_Fermi_level_per_eV_and_cation": [0.043, 0.0025, 0.00011, 6.8e-05, 0.0012, 0.028], "nearest_phase_of_each_layer": ["polar upwards", "polar upwards", "polar upwards", "polar upwards", "polar upwards", "polar upwards, but distorted"], "cations'_mean_Bader_charge_e": [2.59, 2.67, 2.67, 2.67, 2.67, 2.63]}, "r²SCAN+rVV10_interfaces": {"bottom": {"outermost_cations_to_the_electrode's_first_plane_A": 2.88, "that_plane's_buckling_A": 0.15, "outermost_non-metals'_heights_beyond_those_cations_A": {"O": [0.74, 0.74, 0.84, 1.0]}, "contacts_from_the_film_to_the_electrode": [{"pair": "O–Rh", "per_nm2": 11.0, "shortest_and_mean_A": [1.97, 2.18]}, {"pair": "Zr–Rh", "per_nm2": 17.7, "shortest_and_mean_A": [2.94, 3.46]}, {"pair": "Hf–Rh", "per_nm2": 15.5, "shortest_and_mean_A": [2.95, 3.39]}], "Bader_charge_of_the_electrode's_nearer_half_e_per_nm2": 1.04, "outermost_non-metals'_mean_Bader_charges_e": {"O": -1.22}, "search": "PET-MAD relaxed 192 structures, and DFT tried 3. In J/m² over the chosen one they had 0.00, 0.00, 0.14 in r²SCAN+rVV10, roughly, and 0.00, 0.00, 0.11 on PET-MAD."}, "top": {"outermost_cations_to_the_electrode's_first_plane_A": 3.16, "that_plane's_buckling_A": 0.2, "outermost_non-metals'_heights_beyond_those_cations_A": {"H": [1.48, 2.34], "O": [-0.27, 0.5, 0.92, 0.92, 1.15, 1.85]}, "contacts_from_the_film_to_the_electrode": [{"pair": "H–Rh", "per_nm2": 6.6, "shortest_and_mean_A": [1.79, 1.81]}, {"pair": "O–Rh", "per_nm2": 13.3, "shortest_and_mean_A": [2.0, 2.11]}, {"pair": "Hf–Rh", "per_nm2": 13.3, "shortest_and_mean_A": [3.21, 3.53]}, {"pair": "Zr–Rh", "per_nm2": 11.0, "shortest_and_mean_A": [3.28, 3.54]}], "bonds_between_non-metals": [{"pair": "O–H", "per_nm2": 2.2, "shortest_and_mean_A": [1.0, 1.0]}], "Bader_charge_of_the_electrode's_nearer_half_e_per_nm2": 2.1, "outermost_non-metals'_mean_Bader_charges_e": {"H": 0.19, "O": -1.22}, "search": "PET-MAD relaxed 192 structures, and DFT tried 4. In J/m² over the chosen one they had 0.00, 0.15, 0.15, 0.13 in r²SCAN+rVV10, roughly, and 0.00, 0.03, 0.03, 0.05 on PET-MAD."}}, "r²SCAN+rVV10_structure": {"formula": "O50Hf12Zr12H2Rh35", "cell_A": [[-3.486, 6.227, 0.0], [-7.27, 0.0, 0.0], [1.502, -1.803, 29.444]], "only_these_atoms_are_printed": "those from 0.7 Å inside the outermost cations' planes to 3.7 Å outside", "atoms_x_y_z_A": "Rh -7.78 4.72 -2.95; Rh -5.69 2.96 -2.94; Rh -3.70 1.19 -2.93; Rh -8.36 2.03 -2.86; Rh -6.25 0.36 -2.85; Rh -3.15 3.86 -2.83; Rh -5.20 5.59 -2.80; O -7.78 4.48 -1.00; O -1.05 1.63 -0.84; O -3.26 4.20 -0.74; O -5.60 1.10 -0.74; O -5.44 5.35 -0.41; Hf -3.50 6.21 -0.12; Zr -5.16 3.20 -0.06; Zr -7.31 6.23 -0.01; Hf -8.91 3.25 0.19; O -3.47 2.02 0.51; O -4.94 5.56 14.16; O -8.54 3.61 14.48; Hf -6.68 4.45 14.59; Zr -3.23 4.17 14.73; Zr -1.03 1.39 14.77; Hf -4.73 1.37 14.91; O -9.91 6.22 15.25; O -5.15 3.48 15.67; O -2.90 2.11 15.67; O -7.32 5.86 15.90; H -9.82 6.12 16.23; O -7.41 1.85 16.60; H -4.09 5.27 17.09; Rh -5.21 4.01 17.79; Rh -3.18 2.24 17.84; Rh -7.29 5.81 17.90; Rh -1.16 0.53 17.93; Rh -5.79 1.41 17.94; Rh -9.84 4.88 17.98; Rh -7.83 3.23 17.99"}}, "polarised_downwards": {"outcome": "It stays polar, with 96% of the bulk's polarisation across its middle.", "between_the_outermost_cation_planes_A": 14.73, "barriers_at_the_bottom_and_top_eV": {"HSE06's edges on r²SCAN+rVV10's line-up": {"for_electrons": [2.64, 2.7], "for_holes": [3.13, 3.06]}, "r²SCAN+rVV10": {"for_electrons": [2.22, 2.28], "for_holes": [2.39, 2.33]}, "PBEsol": {"for_electrons": [1.93, 2.0], "for_holes": [2.11, 2.04]}, "LDA": {"for_electrons": [1.88, 1.96], "for_holes": [2.11, 2.03]}, "RPBE": {"for_electrons": [1.99, 2.05], "for_holes": [2.16, 2.1]}, "TASK": {"for_electrons": [2.62, 2.69], "for_holes": [2.72, 2.65]}, "PBEsol_on_a_finer_k-mesh": {"for_electrons": [1.94, 2.0], "for_holes": [2.1, 2.04]}}, "upward_field_in_the_film_MV_per_cm": {"r²SCAN+rVV10": 0.4, "PBEsol": 0.5, "LDA": 0.5, "RPBE": 0.4, "TASK": 0.5}, "r²SCAN+rVV10_in_the_middle": {"upward_polarisation_of_its_structure_at_no_field_uC_per_cm2": -30.6, "upward_displacement_field_uC_per_cm2": -30.4, "strain_across_the_film_percent": 0.0}, "r²SCAN+rVV10_cation_planes_from_the_bottom": {"height_A": [0.0, 2.93, 5.88, 8.83, 11.78, 14.73], "cations'_offset_above_their_layer's_anions_A": [-0.22, -0.16, -0.17, -0.16, -0.16, -0.16], "that_offset_in_the_bulk_A": [-0.17, -0.17, -0.17, -0.17, -0.17, -0.17], "states_at_the_Fermi_level_per_eV_and_cation": [0.071, 0.0041, 0.00019, 5.8e-05, 0.00095, 0.018], "nearest_phase_of_each_layer": ["polar downwards, but distorted", "polar downwards", "polar downwards", "polar downwards", "polar downwards", null], "cations'_mean_Bader_charge_e": [2.54, 2.67, 2.67, 2.67, 2.67, 2.66]}, "r²SCAN+rVV10_interfaces": {"bottom": {"outermost_cations_to_the_electrode's_first_plane_A": 2.75, "that_plane's_buckling_A": 0.17, "outermost_non-metals'_heights_beyond_those_cations_A": {"O": [-0.23, 0.63, 0.74, 0.78]}, "contacts_from_the_film_to_the_electrode": [{"pair": "O–Rh", "per_nm2": 6.6, "shortest_and_mean_A": [2.02, 2.07]}, {"pair": "Zr–Rh", "per_nm2": 17.7, "shortest_and_mean_A": [2.87, 3.37]}, {"pair": "Hf–Rh", "per_nm2": 13.3, "shortest_and_mean_A": [2.91, 3.25]}], "Bader_charge_of_the_electrode's_nearer_half_e_per_nm2": -1.07, "outermost_non-metals'_mean_Bader_charges_e": {"O": -1.25}, "search": "PET-MAD relaxed 192 structures, and DFT tried 4. In J/m² over the chosen one they had 0.00, 0.06, 0.10, 0.11 in r²SCAN+rVV10, roughly, and 0.00, 0.01, 0.12, 0.16 on PET-MAD."}, "top": {"outermost_cations_to_the_electrode's_first_plane_A": 3.58, "that_plane's_buckling_A": 0.19, "outermost_non-metals'_heights_beyond_those_cations_A": {"H": [1.45, 1.76], "O": [0.5, 0.65, 0.96, 1.31, 2.01, 2.23]}, "contacts_from_the_film_to_the_electrode": [{"pair": "O–Rh", "per_nm2": 13.3, "shortest_and_mean_A": [2.04, 2.12]}, {"pair": "Hf–Rh", "per_nm2": 2.2, "shortest_and_mean_A": [3.53, 3.53]}, {"pair": "Zr–Rh", "per_nm2": 2.2, "shortest_and_mean_A": [3.79, 3.79]}], "bonds_between_non-metals": [{"pair": "O–H", "per_nm2": 4.4, "shortest_and_mean_A": [0.98, 0.99]}], "Bader_charge_of_the_electrode's_nearer_half_e_per_nm2": 2.86, "outermost_non-metals'_mean_Bader_charges_e": {"H": 0.6, "O": -1.21}, "search": "PET-MAD relaxed 192 structures, and DFT tried 4. In J/m² over the chosen one they had 0.00, 0.07, 0.09, 0.12 in r²SCAN+rVV10, roughly, and 0.00, 0.08, 0.09, 0.11 on PET-MAD."}}, "r²SCAN+rVV10_structure": {"formula": "O50Hf12Zr12H2Rh35", "cell_A": [[-3.486, 6.227, 0.0], [-7.27, 0.0, 0.0], [-1.732, 0.585, 29.718]], "only_these_atoms_are_printed": "those from 0.7 Å inside the outermost cations' planes to 3.7 Å outside", "atoms_x_y_z_A": "Rh -8.08 2.09 -2.82; Rh -6.02 0.33 -2.80; Rh -5.42 2.97 -2.78; Rh -2.82 3.86 -2.75; Rh -7.51 4.77 -2.74; Rh -3.38 1.24 -2.71; Rh -4.82 5.71 -2.65; O -5.68 2.81 -0.78; O -7.77 4.52 -0.74; O -4.20 6.08 -0.63; Zr -9.67 4.92 -0.07; Hf -5.84 4.83 -0.07; Zr -7.50 1.93 -0.02; Hf -4.01 1.94 0.16; O -2.11 2.68 0.23; O -5.71 0.70 0.57; O -7.32 4.21 14.19; Hf -1.72 2.93 14.53; Zr -5.57 3.04 14.77; Zr -6.87 6.18 14.78; Hf -7.21 0.04 14.85; O -5.16 0.94 14.93; O -5.06 5.07 15.24; O -7.39 1.98 15.39; O -9.60 4.62 15.69; O -2.67 1.66 16.05; H -8.79 4.95 16.18; H -3.45 2.03 16.50; O -7.42 5.44 16.74; O -5.52 3.10 16.96; Rh -6.10 4.74 18.20; Rh -1.99 1.21 18.28; Rh -6.67 1.99 18.29; Rh -3.48 5.64 18.33; Rh -4.64 0.24 18.36; Rh -4.06 2.95 18.38; Rh -8.79 3.81 18.39"}}, "run_times": ["r²SCAN+rVV10 relaxation of the film's bulk crystal in VASP (12 atoms): 830 s on 32 vCPUs (AMD EPYC).", "r²SCAN+rVV10, PBEsol, LDA, RPBE, TASK band edges of the film's bulk crystal in VASP (12 atoms): 117 s on 32 vCPUs (AMD EPYC).", "HSE06 band edges of the film's bulk crystal in VASP (12 atoms): 3,415 s on 32 vCPUs (AMD EPYC).", "r²SCAN+rVV10 Berry phases and PBEsol optical permittivity of the film's bulk crystal in VASP (12 atoms): 938 s on 32 vCPUs (AMD EPYC).", "r²SCAN+rVV10 relaxation of an electrode's bulk crystal in VASP (4 atoms): 387 s on 16 vCPUs (AMD EPYC).", "r²SCAN+rVV10 relaxation and single points of a molecule in VASP, 2 runs (2 atoms): 117 to 313 s each on 16 vCPUs (AMD EPYC).", "search for an interface's structure with the learned potential PET-MAD, 4 runs (71 to 75 atoms): 302 to 620 s each on 32 vCPUs (AMD EPYC).", "first relaxation of a capacitor with the learned potential PET-MAD, 17 runs (83 to 111 atoms): 12 to 28 s each on 8 vCPUs (AMD EPYC, Intel Xeon).", "r²SCAN+rVV10 relaxation of a capacitor in VASP, with steps from PET-MAD, 17 runs (83 to 111 atoms): 942 to 2,445 s each on 32 vCPUs (AMD EPYC, Intel Xeon).", "r²SCAN+rVV10 single point of a capacitor in VASP, with Bader charges by critic2, 3 runs (107 to 111 atoms): 720 to 1,282 s each on 32 vCPUs (AMD EPYC, Intel Xeon).", "PBEsol, LDA, RPBE single points of a capacitor in VASP, 3 runs (107 to 111 atoms): 717 to 1,339 s each on 32 vCPUs (AMD EPYC, Intel Xeon).", "PBEsol single point of a capacitor in VASP, 3 runs (107 to 111 atoms): 571 to 1,216 s each on 32 vCPUs (AMD EPYC, Intel Xeon).", "r²SCAN+rVV10 single point of a capacitor with spin in VASP, 3 runs (107 to 111 atoms): 1,959 to 2,887 s each on 32 vCPUs (AMD EPYC, Intel Xeon).", "TASK single point of a capacitor in VASP, 3 runs (107 to 111 atoms): 729 to 1,094 s each on 32 vCPUs (AMD EPYC, Intel Xeon).", "r²SCAN+rVV10 band edges and Berry phase of a crystal that repeats the film's middle in VASP, 3 runs (12 atoms): 97 to 103 s each on 32 vCPUs (AMD EPYC, Intel Xeon)."]}